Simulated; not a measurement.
{"formula": "Hf2IrAl3", "space_group": "P6_3/mmc", "property": "optical response and colour of a metal", "method": {"name": "r²SCAN", "program": "dft", "known_error": "In our tests on 21 metals, its reflectance near 633 nm missed the measured one by 4 percentage points in the median, but by 19 to 28 in copper, TiN and AuAl₂, and in an earlier test by 38 in VN."}, "notes": ["The spectrum is that of independent particles, without local fields or spin–orbit coupling. The free electrons' damping isn't calculated, but taken as 0.1 eV. The transitions between bands are smeared by 0.1 eV, and their lifetimes, which would smooth peaks and dips, are left out.", "A reflectance is a flat surface's at normal incidence, and the colour is that of its mirror reflection in daylight. They and ε are means over polarisations. The film is free-standing and has that mean ε, and the sunlight is AM1.5G. The sphere is far smaller than the wavelength, and a value for a range is a mean over photon energy. The dip is the lowest clear local minimum from 390 to 750 nm, and its place is only rough.", "These are the figures of the magnetic order that is given, and can change much with that order. The plasma energy and colour can be far off if the moments are false.", "The lowest plasmon is taken as the first energy at which ε₁ rises through zero with an ε₂ under 2, or under 5 if that zero is sharp. The strongest peak of energy loss can lie far higher. Over 8 eV ε₁ often grazes zero, so the plasmon can be many eV wide, and another zero could have counted. Its energy hasn't been tested against measurement."], "caution": "The crystal's structure or ground state is in some doubt; see the notes after the results.", "structure": {"cell": {"a": 5.237, "c": 8.392}, "sites": [["Hf", "4f", "1/3", "2/3", 0.0622], ["Ir", "2a", 0, 0, 0], ["Al", "6h", 0.832, 0.664, 0.25]], "relaxed_in": "r²SCAN", "starting_structure": "a calculated one from the Alexandria database"}, "values": {"unscreened_plasma_energy_of_free_electrons_eV": 3.44, "least_unscreened_plasma_energy_over_polarisations_eV": 2.34, "polarisation_of_plasmon_and_onset": "along c", "lowest_plasmon_eV": 18.61, "interband_onset_eV": null, "reflectance_percent": {"450 nm": 43, "550 nm": 50, "633 nm": 53, "650 nm": 54}, "permittivity_at_633_nm": {"ε1": 2.2, "ε2": 21}, "dip_in_reflectance": {"wavelength_nm": 440, "reflectance_percent": 43}, "interband_ε2": {"0.5 eV": 39, "0.75 eV": 29, "1 eV": 27, "1.25 eV": 25, "1.5 eV": 21, "2 eV": 21, "3 eV": 14, "5 eV": 7.9}, "colour_CIELAB": {"L*": 76, "a*": -1, "b*": 6, "C*": 6}, "sunlight_absorbed_by_an_opaque_piece_percent": 47, "daylight_through_a_10_nm_film_percent": 24, "width_of_hyperbolic_range_eV": 0.0, "absorption_of_a_small_sphere_in_water_um2_per_um3": {"400 to 700 nm": 14, "700 to 1350 nm": 5.1}, "mean_interband_ε2_from_800_to_2500_nm": 27}, "ground_state": {"method": "r²SCAN", "program": "dft", "energy_above_hull_meV_per_atom": 0, "magnetic_order": "ferromagnetic"}, "notes_on_the_results": {"notes": ["The free electrons' plasma energy is 3.44 eV (2.3 across c and 5.0 along c). The plasmon is given for light polarised along c, where the crystal conducts best. That polarisation's ε₁ first rises through zero at 1.33 eV, but with an ε₂ of 20 that is too damped to count as a plasmon. The lowest zero that is sharp, or has little loss, is the plasmon at 18.61 eV.", "For light polarised along c, the ε₂ of the transitions between bands is already over 1 at 0.3 eV, the lowest energy that is looked at, so no onset is given. A clear window, in which it stays under 1 just above the plasmon, is looked for only where the plasmon lies under 5 eV.", "At 633 nm, depending on the polarisation, it reflects 52% across c and 56% along c, a contrast of 4 points.", "The absorption of a small sphere of it in water has no strong, clear peak between 0.5 and 5 eV, but rises to 57 μm² per μm³ by 5 eV. The sphere's plasmon needs ε₁ near −3.5 and a small ε₂.", "From 3.35 eV to 4.41 eV, ε₁ is negative for one polarisation and positive for another, and that is the widest of several such stretches. But to count as hyperbolic it has to be larger in size than ε₂ in both, and no such range is 0.05 eV wide. Within that stretch it comes nearest at 3.80 eV, where ε is 3.1 + 12i across c and −4.0 + 12i along c.", "The remaining notes are on the crystal's structure and ground state.", "DFT often gives a metal weak moments that the real one lacks, so this one's may not be real."]}, "run_times": {"this_property": ["r²SCAN single point with independent-particle optics (12 atoms, 600 k-points, 171 bands, k·p interpolation between the k-points, spin-polarised): 78 s on 16 vCPUs (AMD EPYC)."]}}